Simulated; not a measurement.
{"formula": "Rb3Ca2USe6", "space_group": "C2/m", "property": "effective masses", "method": {"name": "r²SCAN+rVV10 without spin–orbit coupling or phonons, as the bare bands' conductivity masses, averaged over each edge's carriers at 300 K", "program": "The DFT code and BoltzTraP2 26.3.1"}, "notes": ["A carrier's mass is the harmonic mean over directions.", "The distance to the next band is the least at one k-point, among the states within 0.1 eV of the edge.", "The masses are averaged over magnetic domains.", "The moments are held in their order, which a real crystal may have lost at 300 K. Another order, even of nearly the same energy, can halve or double a heavy mass.", "Values are capped at 50 mₑ. A heavier mass is only rough, and the interpolation's noise can make it far too light.", "In reality an actinide's 5f bands are much changed by spin–orbit coupling and by correlation, which are left out, so the figures for any edge that is made of them are only a rough guide.", "The remaining notes are on the crystal's structure and ground state.", "A partly filled 5f shell has several states in r²SCAN, and a calculation can end in one that is up to 0.1 eV per atom above the lowest, with another gap and another ranking of the magnetic orders.", "The ground state's moments on uranium are the spins alone, without the orbital moments that spin–orbit coupling brings. The real moments on uranium, and their order, may be quite different, or they may vanish.", "r²SCAN puts the filled 5f levels of uranium too high and the empty ones too low, so the real gap may be much wider than r²SCAN's.", "With spin–orbit coupling a gap in r²SCAN+rVV10 is usually too narrow, so it needn't be nearer the real one than the gap without.", "r²SCAN+rVV10 can choose the wrong magnetic order, or give one to a crystal that really has none."], "caution": "Some of these results are doubtful; see the notes after them.", "structure": {"cell": {"a": 7.368, "b": 12.751, "c": 8.228, "beta": 107.3}, "sites": [["Rb", "2a", 0, 0, 0], ["Rb", "4g", 0, 0.3266, 0], ["Ca", "4h", 0, 0.166, 0.5], ["U", "2d", 0, 0.5, 0.5], ["Se", "4i", 0.2543, 0, 0.6995], ["Se", "8j", 0.2223, 0.3432, 0.6967]], "relaxed_in": "r²SCAN+rVV10", "starting_structure": "a calculated one from the Alexandria database"}, "values": {"electron_mass_mₑ": 7.0, "electron_masses_by_direction_mₑ": {"along b": 3.8, "along a": 8.4, "normal to the ab plane": 22}, "electron_density_of_states_mass_mₑ": 7.1, "effective_density_of_conduction_states_at_300_K_per_cm3": 4.7e+20, "distance_to_the_next_conduction_band_of_its_spin_eV": 0.0, "hole_mass_mₑ": "over 50", "hole_masses_by_direction_mₑ": {"at 2° from a": "over 50", "along b": "over 50", "at 2° from the normal to the ab plane": "over 50"}, "hole_density_of_states_mass_mₑ": 22, "effective_density_of_valence_states_at_300_K_per_cm3": 2.5e+21, "distance_to_the_next_valence_band_of_its_spin_eV": 0.28}, "ground_state": {"method": "r²SCAN+rVV10", "program": "dft", "energy_above_hull_meV_per_atom": 0, "magnetic_order": "antiferromagnetic"}, "notes_on_the_results": {"notes": ["Holes: 3100 mₑ at 2° from a, 5900 along b and 18000 at 2° from the normal to the ab plane, with a harmonic mean of 5500. Their density-of-states mass, with all bands and valleys, is 21.6 mₑ. At the edge's own wavevector, the next band of its spin lies 0.32 eV lower. Among the states within 0.1 eV of the edge, that vertical distance falls to about 0.28 eV.", "HSE06 puts a band edge in another valley, so the masses may differ from these.", "The gap of these bands, 1.44 eV, is well under HSE06's, 2.41, so their edges may be other states than the real ones, or have other shapes.", "The magnetic cell is twice as large as the crystal's primitive cell. That folds the bands, so the next band can be the same one, brought from another wavevector.", "The remaining notes are on the crystal's structure and ground state.", "The spins lie 7.4 Å or more apart and hardly couple, so they would be paramagnetic at all but the lowest temperatures.", "The ground state's band edges weren't searched for again with spin–orbit coupling, so its gap with that may be too wide."], "on_the_method": {"known_error": "We have no test on magnets or on bands as narrow as its electrons' and holes', whose masses depend strongly on the functional, and whose real carriers often hop as small polarons."}}, "run_times": {"this_property": ["r²SCAN+rVV10 single point with band energies, 6 runs (24 atoms, 72 k-points, spin-polarised): from 61 s (bands at 14 k-points) to 11 min (bands at 320 k-points) on 16 vCPUs (Intel Xeon), summing to 26 min.", "BoltzTraP2, band interpolation and Boltzmann transport (24 atoms, 24 bands, 309 irreducible k-points): 5 s on 4 vCPUs (AMD EPYC).", "Together these used 7.1 vCPU-hours."]}}